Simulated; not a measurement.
{"formula": "CaCoPdSi2", "space_group": "I-4m2", "property": "Bader charges", "method": {"name": "r²SCAN, with Bader's analysis of the density", "program": "our DFT code", "known_error": "In our tests on over 100 crystals, our DFT code's and VASP's mean charges of an element differed by 0.01 e in the median, and by about 0.3 e at most, in perchlorates, where our DFT code's match a calculation with all the electrons."}, "notes": ["A Bader charge is not an oxidation state: in a salt it's usually smaller, and in an alloy it also counts how the atoms share the space.", "Our own script averages the atoms' charges, and gives any maximum of the density on a bond between two like atoms of a non-metal or metalloid to those atoms.", "Electrons between the atoms, as in an electride, count as an atom's unless the density has a maximum there.", "The remaining notes are on the crystal's structure and ground state.", "r²SCAN puts the magnetic metals Cr, Fe and Co too low in energy beside many of their compounds, so one that has been made can seem unstable, most of all where that element is among its competing phases.", "r²SCAN can give a metal moments that are too large, or that the real one lacks, and can choose the wrong order."], "structure": {"cell": {"a": 4.059, "c": 9.884}, "sites": [["Ca", "2a", 0, 0, 0], ["Co", "2c", 0, 0.5, 0.25], ["Pd", "2d", 0, 0.5, 0.75], ["Si", "4e", 0, 0, 0.3746]], "relaxed_in": "r²SCAN", "starting_structure": "a calculated one from the Open Quantum Materials Database"}, "values": {"mean_charges_e": {"Ca": 1.4, "Co": -0.24, "Pd": -1.07, "Si": -0.04}, "mean_basin_volumes_Å3": {"Ca": 12.8, "Co": 14.6, "Pd": 20.1, "Si": 16.9}}, "ground_state": {"method": "r²SCAN", "program": "our DFT code", "energy_above_hull_meV_per_atom": 46, "magnetic_order": "antiferromagnetic"}, "run_times": {"this_property": ["Our DFT code, r²SCAN single point with Bader charges (10 atoms, 576 k-points, spin-polarised): 66 s on 16 vCPUs (AMD EPYC)."]}}